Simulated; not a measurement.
{"formula": "NaTl2AgI4", "space_group": "P2/m", "property": "electric field gradients and quadrupole couplings", "method": {"name": "r²SCAN+rVV10", "program": "dft", "known_error": "In our tests on 74 crystals, 83 quadrupole couplings of various elements lay typically 10% from the measured ones, and within 25% four times in five, though small ones can be far off."}, "notes": ["The gradients are for atoms at rest. Vzz is the tensor's principal value of largest size. A coupling is the size of eQVzz/h, for the isotope's tabulated quadrupole moment Q (Stone, IAEA, INDC(NDS)-0833, 2021). A site's number counts its element's sites in the structure's order.", "Spin–orbit coupling is left out, which can move the gradients at and beside Tl and I. In our tests it moved some heavy elements' by next to nothing, and Bi's in Bi₂Se₃ by over half.", "We haven't compared a gradient at Tl1 and Tl2 with measurement, so the known error doesn't cover it.", "The remaining notes are on the crystal's structure and ground state.", "r²SCAN+rVV10 puts Cu's and Ag's filled d levels too high, so such a compound's gap is typically 1 to 2 eV too narrow, and can close.", "With spin–orbit coupling a gap in r²SCAN+rVV10 is usually too narrow, so it needn't be nearer the real one than the gap without."], "values": {"sites": {"Na": {"Vzz_1e21_V_per_m2": 0.124, "asymmetry": 0.38, "isotope": "23Na", "quadrupole_coupling_size_MHz": 0.313, "highest_NQR_line_MHz": 0.16}, "Tl1": {"Vzz_1e21_V_per_m2": -3.93, "asymmetry": 0.25}, "Tl2": {"Vzz_1e21_V_per_m2": -4.65, "asymmetry": 0.21}, "Ag": {"Vzz_1e21_V_per_m2": 0.51, "asymmetry": 0.64}, "I1": {"Vzz_1e21_V_per_m2": -9.37, "asymmetry": 0.18, "Vzz_axis": "towards a neighbouring Na", "isotope": "127I", "quadrupole_coupling_size_MHz": 156, "highest_NQR_line_MHz": 46.5}, "I2": {"Vzz_1e21_V_per_m2": 9.13, "asymmetry": 0.37, "Vzz_axis": "at 13° to its shortest bond (to Ag)", "isotope": "127I", "quadrupole_coupling_size_MHz": 152, "highest_NQR_line_MHz": 44.4}}}, "structure": {"cell": {"a": 7.886, "b": 4.545, "c": 8.344, "beta": 108.41}, "sites": [["Na", "1a", 0, 0, 0], ["Tl", "1f", 0, 0.5, 0.5], ["Tl", "1g", 0.5, 0, 0.5], ["Ag", "1e", 0.5, 0.5, 0], ["I", "2m", 0.2701, 0, 0.7873], ["I", "2n", 0.2461, 0.5, 0.2173]], "relaxed_in": "r²SCAN+rVV10", "starting_structure": "a calculated one from the Alexandria database"}, "ground_state": {"method": "r²SCAN+rVV10", "program": "dft", "energy_above_hull_meV_per_atom": 44, "magnetic_order": "none"}, "notes_on_the_results": {"notes": ["By Löwdin's projections, I1's p orbital along the axis of Vzz holds 1.83 electrons, and the two across it 1.78 each on average; I2's p orbital along the axis of Vzz holds 1.78 electrons, and the two across it 1.82 each on average. These counts move charge from anions to cations, so they compare only between sites with like neighbours, and to about 0.03 electron. In our tests an imbalance of under 0.2 electron followed the gradient poorly."]}, "run_times": {"this_property": ["r²SCAN+rVV10 single point with electric field gradients (8 atoms, 140 k-points): 37 s on 4 vCPUs (Intel Xeon).", "r²SCAN+rVV10 single point (8 atoms, 140 k-points): 54 s on 4 vCPUs (Intel Xeon).", "Together these used 6.1 vCPU-minutes."]}}